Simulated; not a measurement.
{"formula": "Sc3MgC", "space_group": "P6_3/mmc", "property": "relaxed structure and formation energy", "method": {"name": "r²SCAN", "program": "dft", "known_error": "On alloys and other crystals with few anions or none in our tests, it missed measured formation enthalpies by 0.05 eV per atom and volumes by 1.5% on average. Its competing phases and elements may have used any of our builds. Put on one zero, their energies agreed within 0.13 meV per atom in nine of ten, but about one magnetic run in fifty ended in another state."}, "notes": ["A learned potential took the relaxation's first steps, and DFT finished it. No distortion of lower symmetry was looked for, except any that an order of spins or orbitals brings, so the crystal may be unstable against one.", "The hull is built from a list of measured and predicted phases of these elements, in the same method. Most of those were relaxed by a learned potential and then loosely by DFT, which in a few left the potential's cell as it was.", "In our tests the cohesive energies of 22 transition metals missed by 0.4 eV per atom on average, and a compound carries its elements' errors in proportion.", "The states at the Fermi level are averaged over about 0.1 eV.", "The formation energy is relative to hcp Sc (ferromagnetic in r²SCAN, unlike the real metal; the moments lower that metal by about 40 meV per Sc atom), hcp Mg and graphite."], "caution": "Some of these results are doubtful; see the notes after them.", "structure": {"cell": {"a": 6.536, "c": 5.62}, "sites": [["Sc", "6h", 0.8458, 0.6916, 0.25], ["Mg", "2c", "1/3", "2/3", 0.25], ["C", "2a", 0, 0, 0]], "relaxed_in": "r²SCAN", "before_relaxation": {"source": "a calculated one from the Alexandria database", "space_group": "P6_3/mmc", "cell": {"a": 6.547, "c": 5.608}, "sites": [["Sc", "6h", 0.8453, 0.6906, 0.25], ["Mg", "2c", "1/3", "2/3", 0.25], ["C", "2a", 0, 0, 0]]}}, "values": {"formation_energy_eV_per_atom": -0.331, "energy_above_hull_meV_per_atom": 67, "cohesive_energy_eV_per_atom": 4.61, "band_gap_eV": 0.0, "states_at_fermi_level_per_eV_per_atom": 0.38, "unenhanced_sommerfeld_coefficient_mJ_per_K2_per_mol_of_atoms": 0.9, "density_g_per_cm3": 2.73, "volume_Å3_per_atom": 20.79, "magnetic_order": "ferromagnetic", "kind_of_order_is_decided_in_this_method": true, "net_moment_μB_per_formula_unit": 1.07, "dimensions_of_bonding": 3, "is_polar": false, "nearest_neighbours_Å": {"Sc–C": 2.24, "Sc–Mg": 3.27}, "neighbours": {"Sc": "2 C at 2.24 Å (78° apart), 8 Sc (2 at 3.02, 4 at 3.31 and 2 at 3.51 Å) and 4 Mg (2 at 3.27 and 2 at 3.47 Å)", "Mg": "12 Sc (6 at 3.27 and 6 at 3.47 Å) [anticuboctahedron]", "C": "6 Sc at 2.24 Å [CSc₆ octahedron, angles 85 to 95°]"}, "lowest_mixture_of_other_formulas": [{"formula": "Sc6Mg2C", "space_group": "I4/mmm", "share_of_atoms": 0.45, "formation_energy_eV_per_atom": -0.23, "structure_is_from": "Alexandria"}, {"formula": "Sc2MgC", "space_group": "R-3m", "share_of_atoms": 0.4, "formation_energy_eV_per_atom": -0.452, "structure_is_from": "Alexandria"}, {"formula": "Sc2C", "space_group": "R-3m", "share_of_atoms": 0.15, "formation_energy_eV_per_atom": -0.579, "structure_is_by_analogy": true}], "energy_above_that_mixture_meV_per_atom": 40}, "notes_on_the_results": {"notes": ["The crystal lies 67 meV per atom above another structure of this formula, one from OQMD in space group Pm-3m. That structure has a formation energy of −0.398 eV per atom and 19.6 Å³ per atom, and is listed with 5 atoms in its primitive cell. On its own mesh of k-points, that structure's gap is zero in r²SCAN.", "DFT often gives a metal weak moments that the real one lacks, so this one's may not be real."]}, "run_times": {"relaxation_and_ground_state": ["The learned potential PET-MAD, first guess at the structure, which DFT may not use (10 atoms): 8 s on 4 vCPUs (AMD EPYC).", "r²SCAN single point, 6 runs (10 atoms): from 18 s (4×4×4 k-mesh, spin-polarised) to 2.0 min (252 k-points, spin-polarised, light settings) on 4 vCPUs (Intel Xeon), summing to 4.0 min.", "r²SCAN single point, 5 runs (spin-polarised): from 17 s (10 atoms, 252 k-points, light settings) to 40 s (20 atoms, 126 k-points, light settings) on 16 vCPUs (Intel Xeon), summing to 2.3 min.", "r²SCAN relaxation, 2 runs (10 atoms, 252 k-points): 8 s (4 steps) and 27 s (spin-polarised, 6 steps) on 16 vCPUs (Intel Xeon).", "r²SCAN single point with band energies (10 atoms, 576 k-points, bands at 106 k-points, spin-polarised): 28 s on 16 vCPUs (Intel Xeon).", "Together these used 70 vCPU-minutes."]}}